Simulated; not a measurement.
{"formula": "ZnV2O6", "space_group": "Pbcn", "property": "point defect", "of": {"defect": "N on O's site", "site": ["O", "8d", 0.0837, 0.1247, 0.5988]}, "method": {"name": "HSE06 supercell at one k-point, with the atoms held where r²SCAN left them after a search in PBEsol, and corrected for its size", "program": "VASP 6.6.1, with our DFT code for the band gap and the permittivities, and pydefect 0.10.1 for the correction", "known_error": "Only two deep acceptors' levels were checked, which were 0.06 and 0.13 eV deeper than measured."}, "notes": ["In such a compound of V, HSE06's gap may be too wide as well as too narrow, and the levels' depths err with it.", "The remaining notes are on the crystal's structure and ground state.", "In our tests on thirteen oxides of pentavalent V, the gap in r²SCAN was from 13% narrower than the measured one to 30% wider, and more often wider."], "caution": "Some of these results are doubtful; see the notes after them.", "values": {"host_band_gap_eV": 3.51, "stable_charges": [3, -1], "further_charges_may_be_stable": true, "transition_levels": [{"charges": "+3/-1", "above_valence_band_eV": 1.92, "below_conduction_band_eV": 1.59}]}, "structure": {"cell": {"a": 13.515, "b": 5.589, "c": 4.778}, "sites": [["Zn", "4c", 0, 0.188, 0.25], ["V", "8d", 0.1627, 0.3158, 0.7464], ["O", "8d", 0.0837, 0.1247, 0.5988], ["O", "8d", 0.0984, 0.3997, 0.0516], ["O", "8d", 0.2467, 0.3644, 0.4046]], "relaxed_in": "r²SCAN", "starting_structure": "a calculated one from the Materials Cloud three-dimensional crystals database, as copied in the data set Massive Atomic Diversity"}, "ground_state": {"method": "r²SCAN", "program": "our DFT code", "energy_above_hull_meV_per_atom": 11, "magnetic_order": "none"}, "notes_on_the_results": {"notes": ["Charges from +3 to −1 were calculated, in a supercell of 144 atoms whose images lie 11.1 Å apart. There, at one mean-value k-point, away from Γ, VASP relaxed 20 defect structures with PBEsol, and then, with r²SCAN, the best at each charge that the defect held. A relaxation stops, often at its first step in the second functional, once it is predicted to gain under 4 meV more in the first or 8 meV in the second, and that gain is counted. One that runs out of steps may have up to 50 meV left. The size correction (after Kumagai and Oba) uses a static permittivity of 22 to 34 by axis. Of three sites it is on the one that is lowest at a charge of −1, by 0.00 and 0.12 eV in PBEsol. Its other charges were started only there, and on another site its levels may differ.", "VASP then ran HSE06 on five of the defect's structures and on the perfect cell, with the atoms held. Those are the states that were stable in r²SCAN or might become so, and the hybrid hasn't tested any other charge. The valence-band top is the perfect cell's highest level, moved by r²SCAN's step from its k-point to the true top, and the gap of 3.5 eV is HSE06's by our DFT code.", "As the Fermi level rises through the gap, the defect's charge goes from +3 to −1. (+3/−1) lies 1.92 eV above the valence-band top and 1.59 eV below the conduction-band bottom. It takes more than one electron at once (negative U), and there the charge +2 lies 0.22 eV higher, +1 lies 0.50 eV higher and 0 lies 0.62 eV higher.", "Counting from the valence-band top, the study from r²SCAN's energies, in the same gap, has (+3/−1) at 1.80 eV.", "At a charge of −1, it has 1 V at 1.64 Å and 1 Zn at 2.00 Å, where O had 1 V at 1.67 Å and 1 Zn at 2.05 Å. At a charge of +3, it has 2 O at 1.39 to 1.42 Å, where O had 1 V at 1.67 Å (of which 1 V is now 2.00 Å away), and lies 1.4 Å off the site.", "At a charge of −1, HSE06 leaves a force of 1.5 eV/Å, net of any in the perfect cell, on an atom, so that state might gain up to some tenths of an eV by relaxing.", "No charge more positive than +3 was calculated, though it may reach one, so a level may be missing. Only the nearest neighbours are listed, so longer bonds may be left out.", "The remaining notes are on the crystal's structure and ground state.", "Another structure of this formula, one from the Materials Project in space group C2/m, lies 6 meV per atom below the crystal."]}, "run_times": {"this_property": ["Our DFT code, r²SCAN single point (36 atoms, 24 k-points): 17 s on 4 vCPUs (AMD EPYC).", "Our DFT code, HSE06 single point with band energies (36 atoms, 24 k-points, bands at 6 k-points): 4.4 min on 16 vCPUs (AMD EPYC).", "Our DFT code, r²SCAN single point with band energies (36 atoms, 64 k-points, bands at 4 k-points): 8 s on 16 vCPUs (AMD EPYC).", "Our DFT code, r²SCAN DFPT Γ-point phonons, permittivity and Born charges with their ground state (36 atoms, 40 k-points, further k-points of its own for the field's response): 1.8 min on 16 vCPUs (AMD EPYC).", "pydefect, finite-size charge corrections, 25 runs: 2 to 4 s each on 4 vCPUs, summing to 68 s.", "Its runs, timed or not, include those on the perfect crystal, and the semilocal search for the defect's structures."]}}